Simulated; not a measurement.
{"formula": "SmRu2", "space_group": "P6_3/mmc", "property": "plasma frequency and Fermi velocity", "method": {"name": "r²SCAN", "program": "Our DFT code and BoltzTraP2 26.3.1", "known_error": "In our tests on 28 metals, its plasma frequencies missed the measured ones by 13% in the median and were mostly too high, most of all in the magnets Fe and FeSn, at 1.7 and 2.6 times the measured."}, "notes": ["BoltzTraP2 interpolated the bands from 216 irreducible k-points. The sums over the Fermi surface are at 300 K, without spin–orbit coupling. The plasma frequency is Drude's, unscreened. All electrons are taken to have one mean free path λ, which isn't calculated. Correlations that make electrons heavier are left out.", "These are the figures of the magnetic order that is given, and can change much with that order.", "The remaining notes are on the crystal's structure and ground state.", "Sm is calculated as trivalent, with its 4f electrons held in the core, so their moment and levels are left out. Its PAW file is pslibrary's, regenerated with an added f projector that was set by agreement with VASP."], "caution": "The crystal's structure or ground state is in some doubt; see the notes after the results.", "structure": {"cell": {"a": 5.261, "c": 9.059}, "sites": [["Sm", "4f", "1/3", "2/3", 0.0668], ["Ru", "2a", 0, 0, 0], ["Ru", "6h", 0.8306, 0.6612, 0.25]], "relaxed_in": "r²SCAN", "starting_structure": "a calculated one from the Materials Project"}, "values": {"plasma_frequency_eV": 3.58, "rms_fermi_velocity_1e5_m_per_s": 2.92, "resistivity_times_mean_free_path_1e-16_ohm_m2": 12.6, "lowest_plasma_frequency_eV": 3.53, "highest_plasma_frequency_eV": 3.68, "resistivity_times_mean_free_path_along_best_axis_1e-16_ohm_m2": 11.5, "resistivity_times_mean_free_path_along_worst_axis_1e-16_ohm_m2": 13.3}, "ground_state": {"method": "r²SCAN", "program": "our DFT code", "energy_above_hull_meV_per_atom": 0, "magnetic_order_without_4f_moments": "antiferromagnetic", "kind_of_order_is_decided_in_this_method": false}, "notes_on_the_results": {"notes": ["The plasma frequency is 3.53 eV in the ab plane and 3.68 along c, with a root mean square of 3.58. On their own k-mesh, these sums have 1.04 states per eV and atom at the Fermi level.", "The resistivity times λ is 13.3 × 10⁻¹⁶ Ω m² in the ab plane and 11.5 along c, with a harmonic mean of 12.6.", "The remaining notes are on the crystal's structure and ground state.", "Learned potentials relaxed some other structures of this formula and put them higher, and DFT didn't calculate them, so one may still be lower.", "The magnetic order is undecided, since the lowest states are too close to rank with confidence. DFT often gives a metal weak moments, outside its 4f shells, that the real one lacks, so this one's may not be real.", "The ground state leaves out spin–orbit coupling, which is strong on Ru, and can change or remove the moments, and with them the order and any gap."]}, "run_times": {"this_property": ["Our DFT code, r²SCAN single point with band energies, 5 runs (12 atoms, 600 k-points, spin-polarised): from 38 s (bands at 36 k-points) to 95 s (bands at 320 k-points) on 16 vCPUs (AMD EPYC), summing to 5.4 min.", "BoltzTraP2, band interpolation and Boltzmann transport, 3 runs (12 atoms, 32 bands): from 7 s (36 irreducible k-points) to 12 s (216 irreducible k-points) on 4 vCPUs (Intel Xeon), summing to 26 s.", "Together these used 89 vCPU-minutes."]}}